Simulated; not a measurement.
{"formula": "Mg5Ag6", "space_group": "Immm", "property": "optical response and colour of a metal", "method": {"name": "r²SCAN", "program": "dft", "known_error": "In our tests on 21 metals, its reflectance near 633 nm missed the measured one by 4 percentage points in the median, but by 19 to 28 in copper, TiN and AuAl₂, and in an earlier test by 38 in VN."}, "notes": ["The spectrum is that of independent particles, without local fields or spin–orbit coupling. The free electrons' damping isn't calculated, but taken as 0.1 eV. The transitions between bands are smeared by 0.1 eV, and their lifetimes, which would smooth peaks and dips, are left out.", "A reflectance is a flat surface's at normal incidence, and the colour is that of its mirror reflection in daylight. They and ε are means over polarisations. The film is free-standing and has that mean ε, and the sunlight is AM1.5G. The sphere is far smaller than the wavelength, and a value for a range is a mean over photon energy.", "r²SCAN puts the filled d bands of Ag too high, so any transitions from them begin too low, in a true metal by some tenths of an eV.", "The lowest plasmon is taken as the first energy at which ε₁ rises through zero with an ε₂ under 2, or under 5 if that zero is sharp. The strongest peak of energy loss can lie far higher. Over 8 eV ε₁ often grazes zero, so the plasmon can be many eV wide, and another zero could have counted. Its energy hasn't been tested against measurement."], "structure": {"cell": {"a": 4.624, "b": 6.501, "c": 13.693}, "sites": [["Mg", "2a", 0, 0, 0], ["Mg", "4i", 0, 0, 0.3131], ["Mg", "4j", 0.5, 0, 0.1628], ["Ag", "4h", 0, 0.2204, 0.5], ["Ag", "8l", 0, 0.2799, 0.1462]], "relaxed_in": "r²SCAN", "starting_structure": "a calculated one from the Alexandria database"}, "values": {"unscreened_plasma_energy_of_free_electrons_eV": 6.77, "least_unscreened_plasma_energy_over_polarisations_eV": 6.18, "polarisation_of_plasmon_and_onset": "along b", "lowest_plasmon_eV": 8.03, "interband_onset_eV": null, "reflectance_percent": {"450 nm": 83, "550 nm": 83, "633 nm": 82, "650 nm": 83}, "permittivity_at_633_nm": {"ε1": -21, "ε2": 11}, "interband_ε2": {"0.5 eV": 109, "0.75 eV": 68, "1 eV": 35, "1.25 eV": 24, "1.5 eV": 18, "2 eV": 11, "3 eV": 3.1, "5 eV": 2.4}, "plasmonic_quality_−ε1/ε2_at_633_nm": 1.9, "colour_CIELAB": {"L*": 93, "a*": -1, "b*": 0, "C*": 1}, "sunlight_absorbed_by_an_opaque_piece_percent": 15, "daylight_through_a_10_nm_film_percent": 29, "width_of_hyperbolic_range_eV": 0.0, "absorption_of_a_small_sphere_in_water_um2_per_um3": {"400 to 700 nm": 12, "700 to 1350 nm": 1.8}, "mean_interband_ε2_from_800_to_2500_nm": 45}, "ground_state": {"method": "r²SCAN", "program": "dft", "energy_above_hull_meV_per_atom": 89, "magnetic_order": "none"}, "notes_on_the_results": {"notes": ["The free electrons' plasma energy is 6.77 eV (6.9 along a, 7.2 along b and 6.2 along c). The plasmon is given for light polarised along b, where the crystal conducts best. With the transitions between bands, the lowest plasmon lies at 8.03 eV, where that polarisation's ε₁ rises through zero and ε₂, with the free electrons' part, is 1.2.", "For light polarised along b, the ε₂ of the transitions between bands is already over 1 at 0.3 eV, the lowest energy that is looked at, so no onset is given. A clear window, in which it stays under 1 just above the plasmon, is looked for only where the plasmon lies under 5 eV.", "At 633 nm, depending on the polarisation, it reflects 79% along a, 84% along b and 84% along c, a contrast of 6 points by the unrounded values.", "Between 0.5 and 5 eV, a small sphere of it in water absorbs with its most prominent peak at 4.04 eV, where its cross-section for each volume is 182 μm² per μm³ and ε is −3.7 + 2.0i for the polarisation that absorbs most. The sphere's plasmon needs ε₁ near −3.5 and a small ε₂."]}, "run_times": {"this_property": ["r²SCAN single point with independent-particle optics (11 atoms, 320 k-points, 160-point k-mesh for the optics, 146 bands, k·p interpolation between the k-points): 3.2 min on 4 vCPUs (Intel Xeon)."]}}